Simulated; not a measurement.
{"fragment": "H2", "formula": "H2", "covered_by": "CH2CHCHCH2*, 2 in the cell, or 1.8 a nm²", "face": "Mo(110)", "about": "Part of a network of reactions for the thermal atomic layer deposition of Mo on itself. The slab was cut from the crystal at rev-vdW-DF2's lattice (a = 3.149 Å), and is 6.7 Å thick, with its lowest 50% of atoms held. In rev-vdW-DF2's tests of this slab with Cl, CO and an adatom, a finer k-mesh than the energies' moved an energy of adsorption by up to 0.03 eV (1.5%), a wider cell (where the site was the same) by 0.02 eV (0.8%), and more held layers by 0.02 eV (0.9%), where the percentages are of those energies' mean size. ", "method": "Plane-wave PAW DFT in our DFT code. rev-vdW-DF2 made the structures and vibrations, from starts that learned potentials proposed, and r²SCAN+rVV10, optB88-vdW and RPBE are single points on those structures. optB88-vdW is close kin to rev-vdW-DF2, so their agreement shows little. RPBE has no dispersion, so it binds large fragments too weakly, to the slab and to each other. A star marks what is adsorbed. Energies are electronic, with no zero-point energy unless they say so. PET-MAD ran with D3 dispersion. The slab is Mo64, with its lowest 32 atoms held, in a cell of 1.12 nm² by 22.5 Å, with a dipole correction. Its k-mesh is 2×2 shifted for structures and 3×3 for energies, which are extrapolated from a Gaussian smearing of 0.2 eV. Each energy had a search for lower electronic states. rev-vdW-DF2's also tested for a magnet, and the other methods have spin only where it found one. In a bond or a structure the slab's atoms are marked (s) and the layer's (l), and z is from the slab's highest atom under the layer alone. Atoms count as bonded within 1.22 times the sum of their covalent radii plus 0.1 Å, and hollows of different stacking aren't told apart. Wavenumbers are with the slab held still, so by the reduced mass the stretch of a bond to one of its atoms is too low, by up to about half where that atom is much the lighter. The layer is held still too, so the stretch of a heavy atom's bond to one of its light atoms can be several times too low. The layer's copies are spectators, and whatever the equation names is added to them. Every structure has that same count, which stay whole on the slab but are arranged anew, and its energy is taken against the layer alone, as its own search arranged it, which needn't be the lowest way. What is added can squeeze the spectators into the rest of a small cell, which can cost more than on a wide face at this coverage. Only a metal atom that is added, bare or in a complex, may bond to spectators, and not if one of its ligands is their like. Any other bond to one counts as another species, and so as another step. Whether such a layer would form, or last at a process's temperature, isn't tested here.", "the_layer_alone_in_rev-vdW-DF2": {"copies_by_their_bonds": {"C to 2 Mo (×4); H to 1 Mo": 1, "C to 1 Mo; C to 2 Mo (×2); C to 3 Mo; H to 1 Mo (×2)": 1}}, "known_errors": ["Against 9 binding energies of H, O and small molecules on Ru, Rh and Ir, derived from measurements, the mean absolute error was 0.33 eV (29% of the mean size) in rev-vdW-DF2, 0.49 (43%) in r²SCAN+rVV10, 0.33 (29%) in optB88-vdW and 0.29 (25%) in RPBE. In rev-vdW-DF2, all of them were too strong. RPBE's error is mostly that of NH₃ and two alkanes, which it binds too weakly or not at all. In rev-vdW-DF2, 7 differences between them of over 0.2 eV (0.61 on average) were 25% off, and 100% had the right sign. So rev-vdW-DF2 missed our pass mark (0.2 eV and 25%, with differences under 50% off and 85% right in sign). Trends between faces are barely tested. No measured case had a halogen, a precursor or a large ligand, or was on Mo or a compound.", "That check is of clean faces. Among spectators only two values were checked, water's binding among O on Ru and CO's barrier to burning among O on Rh (with 0.44 of a layer, against the measured 0.5), and the mean absolute error was 0.18 eV (20% of the mean size) in rev-vdW-DF2, 0.33 (37%) in r²SCAN+rVV10, 0.18 (21%) in optB88-vdW and 0.27 (30%) in RPBE. These are too few for a pass.", "A lower arrangement may exist. A fragment that is no step's reactant has seldom had such a start.", "Of 161 random states and tops on covered faces, a search twice as long from another seed found one lower by over 0.1 eV for 29 (18%), by 1.12 eV at most, and only a higher one for 25. It found one for 1 of the 2 that had none.", "In 14 random cases with no spin in the narrower cells, VASP's r²SCAN+rVV10 gave the saddles' heights over their two ends within 0.008 eV of this program's on average (1.0% of their mean size), and 0.04 eV at worst."], "search": "The learned potential PET-MAD relaxed 56 starts, and then 32 changes to the lowest. The starts brought the free molecule down onto the layer or into a hole in it, or took its poses from the clean face, so a lower form may lie behind a barrier. Some were set aside, as it broke up (5 starts). Another learned potential relaxed the lowest again. DFT relaxed 5 of the proposed structures.", "reaction": "H2(g) → H2*", "its_energy_eV": {"covered": {"rev-vdW-DF2": -0.49, "r²SCAN+rVV10": -0.63, "optB88-vdW": -0.41, "RPBE": -0.22, "range": "0.41 eV, 94% of their mean size (0.22 eV without RPBE)", "signs": "agree"}}, "entrance": "PET-MAD pressed the molecule through the layer onto the slab and lifted it off in several ways, and DFT relaxed only the highest point of the lowest one or two, with the height of its centre held and springs that keep its bonds from stretching far, which can raise it. A point whose layer then moved by over 0.8 Å is passed over, so the easiest way in may be lower. It lay 4.7 Å from the slab, and at -0.06 eV against the free molecule in rev-vdW-DF2. So no clear barrier over the gas was seen, but the potential may hide one further in.", "in_rev-vdW-DF2": {"bonded": "H to 1 Mo (×2)", "bonds_to_the_slab_Å": {"H1–Mo(s)": [1.89], "H2–Mo(s)": [1.89]}, "own_bonds_Å": {"H1–H2": 0.89}, "bader_charge_e": -0.19, "bader_charges_e": {"H1": -0.09, "H2": -0.1}, "work_function_eV": {"the_layer_alone": 3.87, "with_it": 3.81}, "wavenumbers_cm-1": "237 272 375 846 1548 2357", "to_the_nearest_spectators_Å": ["H1–H(l) 2.76", "H1–H(l) 2.80"], "structure_Å": "H1 0.00 0.00 1.68; H2 0.79 -0.40 1.78; Mo(s) 0.56 -0.30 -0.10; H(l) 0.08 2.76 1.88; H(l) -2.63 -0.24 2.61"}, "notes": ["So that value says nothing of the layer's effect, and isn't given."], "run_times": ["a search for a fragment's layers with the learned potential PET-MAD (114 atoms): 840 s on 16 vCPUs (AMD EPYC).", "anneals by molecular dynamics, and relaxations with a learned potential, and not DFT (84 atoms): 120 s on one shared H100.", "relaxations with a learned potential, and not DFT, 2 runs (84 to 86 atoms): 1 to 2 s each on one shared H100.", "rev-vdW-DF2 relaxation of a slab in our DFT code, 9 runs (84 to 86 atoms): 66 to 242 s each on 16 vCPUs (AMD EPYC, Intel Xeon).", "rev-vdW-DF2 single point on a slab in our DFT code, with a search for lower electronic states, 6 runs (84 to 86 atoms): 33 to 525 s each on 16 vCPUs (AMD EPYC).", "a search for a fragment's poses with the learned potential PET-MAD (66 atoms): 113 s on 16 vCPUs (AMD EPYC).", "a search for a fragment's poses among spectators with the learned potential PET-MAD (86 atoms): 452 s on 16 vCPUs (Intel Xeon).", "r²SCAN+rVV10 single point on a slab in our DFT code, with a search for lower electronic states, 4 runs (84 to 86 atoms): 165 to 432 s each on 16 vCPUs (AMD EPYC, Intel Xeon).", "optB88-vdW single point on a slab in our DFT code, with a search for lower electronic states, 4 runs (84 to 86 atoms): 68 to 94 s each on 16 vCPUs (AMD EPYC, Intel Xeon).", "RPBE single point on a slab in our DFT code, with a search for lower electronic states, 4 runs (84 to 86 atoms): 46 to 113 s each on 16 vCPUs (AMD EPYC, Intel Xeon).", "rev-vdW-DF2 force constants of an adsorbate by finite differences in our DFT code (86 atoms): 351 s on 16 vCPUs (Intel Xeon).", "rev-vdW-DF2 relaxation with a molecule's height held in our DFT code, with the learned potential PET-MAD choosing the steps, 2 runs (86 atoms): 103 to 240 s each on 16 vCPUs (Intel Xeon)."]}